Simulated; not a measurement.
{"series": "Binding of C₅H₇O₂⁻, to give Ni(II) with n × acetylacetonate, at a net charge of +2 − n", "what_changes": "the number of ligands, n", "about": "These values are gathered from the members' own records, and the series may have further members that aren't given here. A pair of members is compared in the methods that have both. The methods disagree on it if two put it in opposite orders, each by more than any stated margin, and it's otherwise too close to tell if one is within that margin. Signs are counted likewise. A percentage is null where the mean size is within the margin. Agreement between methods doesn't show that they're right.", "quantities": [{"quantity": "log₁₀ K of binding, with 12 outer waters", "methods_and_checks": ["Single points in def2-TZVPD and SMD water, with any CCSD(T) in a local approximation (DLPNO) and near its basis limit, on B3LYP-D4's structures and vibrations of the lowest forms that a learned potential proposed, at 25 °C. Any CCSD(T) has ωB97M-V's outer waters. All methods share their arrangements, which scatter by about 6 kJ/mol a solute, so small differences between members may be chance. Against 553 binding constants that were measured, or follow from measured constants, ωB97M-V's values with 12 outer waters were 2.5 powers of ten off on average (50% of their mean size), with a mean error of +1.8. The other methods' average misses were: PBE0-D3(BJ) 3.3, r²SCAN-D4 2.9, CCSD(T) 2.5 (on 131). Between like-charged cases that differ only in the ion or the ligand, the 2741 changes were off by 67% of their measured mean size, and 92% of the 1754 of a power of ten or more had the right sign. Within one oxidation state, the 2708 changes were off by 67% of their measured mean size, and 92% of the 1736 of a power of ten or more had the right sign. The check of ωB97M-V, whose marks were 2 powers of ten, 50% and 85%, was missed."], "members": [{"member": "n = 1", "note": "[Ni(H₂O)₆]²⁺ + C₅H₇O₂⁻ ⇌ [Ni(C₅H₇O₂)(H₂O)₄]⁺ + 2 H₂O.", "ωB97M-V": 9.8, "PBE0-D3(BJ)": 10.9, "r²SCAN-D4": 10.6}, {"member": "n = 2", "note": "[Ni(C₅H₇O₂)(H₂O)₄]⁺ + C₅H₇O₂⁻ ⇌ [Ni(C₅H₇O₂)₂(H₂O)₂] + 2 H₂O.", "ωB97M-V": 7.5, "PBE0-D3(BJ)": 7.9, "r²SCAN-D4": 8.3}], "agreement": {"margin": 0.5, "all methods": {"on_each_member's_sign": {"agree": 2, "disagree": 0}, "on_each_pair's_order": {"agree": 1, "disagree": 0}}, "PBE0-D3(BJ) against ωB97M-V": {"on_each_member's_sign": {"agree": 2, "disagree": 0}, "on_each_pair's_order": {"agree": 1, "disagree": 0}, "mean_difference": 0.75, "mean_absolute_difference_as_percent_of_the_mean_size": 8.7, "mean_absolute_difference_in_changes_between_members_as_percent_of_their_mean_size": 30.4}, "r²SCAN-D4 against ωB97M-V": {"on_each_member's_sign": {"agree": 2, "disagree": 0}, "on_each_pair's_order": {"agree": 1, "disagree": 0}, "mean_difference": 0.8, "mean_absolute_difference_as_percent_of_the_mean_size": 9.2, "mean_absolute_difference_in_changes_between_members_as_percent_of_their_mean_size": 0.0}}}, {"quantity": "log₁₀ K of binding, with no outer waters", "methods_and_checks": ["Single points in def2-TZVPD and SMD water, with any CCSD(T) in a local approximation (DLPNO) and near its basis limit, on B3LYP-D4's structures and vibrations of the lowest forms that a learned potential proposed, at 25 °C. Each species' form was chosen by ωB97M-V, allowing for outer waters, and so needn't be its lowest without them, or in another method. Against 553 binding constants that were measured, or follow from measured constants, ωB97M-V's values with no outer waters were 9.3 powers of ten off on average (185% of their mean size), with a mean error of +9.3. The other methods' average misses were: PBE0-D3(BJ) 10.0, r²SCAN-D4 10.1, LC-ωPBE-D3(BJ) 10.4, CCSD(T) 9.1 (on 188). Between like-charged cases that differ only in the ion or the ligand, the 2741 changes were off by 121% of their measured mean size, and 93% of the 1754 of a power of ten or more had the right sign. Within one oxidation state, the 2708 changes were off by 120% of their measured mean size, and 93% of the 1736 of a power of ten or more had the right sign. The check of ωB97M-V, whose marks were 2 powers of ten, 50% and 85%, was missed."], "members": [{"member": "n = 1", "note": "[Ni(H₂O)₆]²⁺ + C₅H₇O₂⁻ ⇌ [Ni(C₅H₇O₂)(H₂O)₄]⁺ + 2 H₂O.", "ωB97M-V": 16.3, "PBE0-D3(BJ)": 16.4, "r²SCAN-D4": 17.2, "LC-ωPBE-D3(BJ)": 17.3}, {"member": "n = 2", "note": "[Ni(C₅H₇O₂)(H₂O)₄]⁺ + C₅H₇O₂⁻ ⇌ [Ni(C₅H₇O₂)₂(H₂O)₂] + 2 H₂O.", "ωB97M-V": 12.0, "PBE0-D3(BJ)": 11.4, "r²SCAN-D4": 12.3, "LC-ωPBE-D3(BJ)": 12.2}], "agreement": {"margin": 0.5, "all methods": {"on_each_member's_sign": {"agree": 2, "disagree": 0}, "on_each_pair's_order": {"agree": 1, "disagree": 0}}, "PBE0-D3(BJ) against ωB97M-V": {"on_each_member's_sign": {"agree": 2, "disagree": 0}, "on_each_pair's_order": {"agree": 1, "disagree": 0}, "mean_difference": -0.25, "mean_absolute_difference_as_percent_of_the_mean_size": 2.5, "mean_absolute_difference_in_changes_between_members_as_percent_of_their_mean_size": 16.3}, "r²SCAN-D4 against ωB97M-V": {"on_each_member's_sign": {"agree": 2, "disagree": 0}, "on_each_pair's_order": {"agree": 1, "disagree": 0}, "mean_difference": 0.6, "mean_absolute_difference_as_percent_of_the_mean_size": 4.2, "mean_absolute_difference_in_changes_between_members_as_percent_of_their_mean_size": 14.0}, "LC-ωPBE-D3(BJ) against ωB97M-V": {"on_each_member's_sign": {"agree": 2, "disagree": 0}, "on_each_pair's_order": {"agree": 1, "disagree": 0}, "mean_difference": 0.6, "mean_absolute_difference_as_percent_of_the_mean_size": 4.2, "mean_absolute_difference_in_changes_between_members_as_percent_of_their_mean_size": 18.6}}}, {"quantity": "the product's shortest bond from the centre to that ligand, in Å", "methods_and_checks": ["B3LYP-D4 in C-PCM water, with no outer waters. Each species' form was chosen by ωB97M-V, allowing for outer waters, and so needn't be its lowest without them, or in another method."], "members": [{"member": "n = 1", "note": "In [Ni(C₅H₇O₂)(H₂O)₄]⁺.", "B3LYP-D4": 1.997}, {"member": "n = 2", "note": "In [Ni(C₅H₇O₂)₂(H₂O)₂].", "B3LYP-D4": 2.018}]}]}